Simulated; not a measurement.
{"fragment": "Co(CO)", "formula": "CoCO", "covered_by": "O*, 9 in the cell, or 8.1 a nm²", "face": "CoSi₂(111)", "about": "Part of a network of reactions for the thermal atomic layer deposition of CoSi2 on itself. The slab was cut from the crystal at rev-vdW-DF2's lattice (a = 5.349 Å), and is 10.7 Å thick, with its lowest 50% of atoms held and Si outermost. In rev-vdW-DF2 it had the lowest surface energy of 18 endings of 9 low-index faces that aren't polar, each in its smallest cell, at chemical potentials midway between those of the film's equilibria with its two neighbouring solids. In rev-vdW-DF2's tests of this slab with Cl, CO and an adatom, a finer k-mesh than the energies' moved an energy of adsorption by up to 0.02 eV (1.6%), a wider cell (where the site was the same) by 0.01 eV (1.2%), and more held layers by 0.09 eV (7.5%), where the percentages are of those energies' mean size.", "method": "Plane-wave PAW DFT in our DFT code. rev-vdW-DF2 made the structures and vibrations, from starts that learned potentials proposed, and r²SCAN+rVV10, optB88-vdW and RPBE are single points on those structures. optB88-vdW is close kin to rev-vdW-DF2, so their agreement shows little. RPBE has no dispersion, so it binds large fragments too weakly, to the slab and to each other. A star marks what is adsorbed. Energies are electronic, with no zero-point energy unless they say so. PET-MAD ran with D3 dispersion. The slab is Co36Si72, with its lowest 54 atoms held, in a cell of 1.12 nm² by 27.5 Å, with a dipole correction. Its k-mesh is 2×2 shifted for structures and 3×3 shifted for energies, which are extrapolated from a Gaussian smearing of 0.2 eV. Each energy had a search for lower electronic states. rev-vdW-DF2's also tested for a magnet, and the other methods have spin only where it found one. In a bond or a structure the slab's atoms are marked (s) and the layer's (l), and z is from the slab's highest atom under the layer alone. Atoms count as bonded within 1.22 times the sum of their covalent radii plus 0.1 Å, and hollows of different stacking aren't told apart. Wavenumbers are with the slab held still, so by the reduced mass the stretch of a bond to one of its atoms is too low, by up to about half where that atom is much the lighter. The layer is held still too, so the stretch of a heavy atom's bond to one of its light atoms can be several times too low. The layer's copies are spectators, and whatever the equation names is added to them. Every structure has that same count, which stay whole on the slab but are arranged anew, and its energy is taken against the layer alone, as its own search arranged it, which needn't be the lowest way. What is added can squeeze the spectators into the rest of a small cell, which can cost more than on a wide face at this coverage. Only a metal atom that is added, bare or in a complex, may bond to spectators, and not if one of its ligands is their like. Any other bond to one counts as another species, and so as another step. Whether such a layer would form, or last at a process's temperature, isn't tested here.", "the_layer_alone_in_rev-vdW-DF2": {"copies_by_their_bonds": {"O to 1 Co and 1 Si": 4, "O to 1 Co and 2 Si": 3, "O to 2 Si": 2}, "it_rebuilds_the_face": "It moves atoms of the slab by up to about 1.4 Å."}, "known_errors": ["Against 9 binding energies of H, O and small molecules on Ru, Rh and Ir, derived from measurements, the mean absolute error was 0.33 eV (29% of the mean size) in rev-vdW-DF2, 0.49 (43%) in r²SCAN+rVV10, 0.33 (29%) in optB88-vdW and 0.29 (25%) in RPBE. In rev-vdW-DF2, all of them were too strong. RPBE's error is mostly that of NH₃ and two alkanes, which it binds too weakly or not at all. In rev-vdW-DF2, 7 differences between them of over 0.2 eV (0.61 on average) were 25% off, and 100% had the right sign. So rev-vdW-DF2 missed our pass mark (0.2 eV and 25%, with differences under 50% off and 85% right in sign). Trends between faces are barely tested. No measured case had a halogen, a precursor or a large ligand, or was on Mo or a compound.", "In all 26 whole reactions that were checked against tabulated enthalpies (of metal halides, carbonyls and RuO₄), all four methods put the way from the gaseous precursor to the film too far uphill, by a mean 1.6 to 1.9 eV a molecule (47% to 57% of the mean size). Their spread doesn't show this error, and how it's shared among the steps is unknown.", "That check is of clean faces. Among spectators only two values were checked, water's binding among O on Ru and CO's barrier to burning among O on Rh (with 0.44 of a layer, against the measured 0.5), and the mean absolute error was 0.18 eV (20% of the mean size) in rev-vdW-DF2, 0.33 (37%) in r²SCAN+rVV10, 0.18 (21%) in optB88-vdW and 0.27 (30%) in RPBE. These are too few for a pass.", "A lower arrangement may exist. A fragment that is no step's reactant has seldom had such a start.", "Of 161 random states and tops on covered faces, a search twice as long from another seed found one lower by over 0.1 eV for 29 (18%), by 1.12 eV at most, and only a higher one for 25. It found one for 1 of the 2 that had none.", "In 14 random cases with no spin in the narrower cells, VASP's r²SCAN+rVV10 gave the saddles' heights over their two ends within 0.008 eV of this program's on average (1.0% of their mean size), and 0.04 eV at worst."], "search": "The learned potential PET-MAD relaxed 56 starts, and then 32 changes to the lowest. Some were set aside, as one of the slab's atoms left its site (19 starts). Another learned potential relaxed the lowest again. DFT relaxed 4 of the proposed structures.", "reaction": "Co(solid) + CH4(g) + H2O(g) → Co(CO)* + 3 H2(g)", "its_energy_eV": {"covered": {"r²SCAN+rVV10": 1.07, "optB88-vdW": 1.0, "RPBE": 1.36, "signs": "agree"}, "clean": {"rev-vdW-DF2": 0.5, "r²SCAN+rVV10": 0.84, "optB88-vdW": 0.44, "RPBE": 0.65}}, "rise_from_the_clean_face_eV": {"r²SCAN+rVV10": 0.23, "optB88-vdW": 0.56, "RPBE": 0.71, "signs": "agree"}, "in_rev-vdW-DF2": {"bonded": "Co to 3 Co and 4 Si", "bonded_on_the_clean_face": "Co to 3 Co and 4 Si", "bonds_to_the_slab_Å": {"Co1–Si(s)": [2.21, 2.21, 2.29, 2.31], "Co1–Co(s)": [2.61, 2.61, 2.61]}, "own_bonds_Å": {"Co1–C2": 1.76, "C2–O3": 1.15}, "bader_charge_e": -0.31, "bader_charges_e": {"Co1": -0.14, "C2": 0.92, "O3": -1.09}, "work_function_eV": {"the_layer_alone": 5.9, "with_it": 5.96}, "wavenumbers_cm-1": "49 53 186 232 249 428 444 521 2021", "to_the_nearest_spectators_Å": ["Co1–O(l) 3.39", "Co1–O(l) 3.40", "Co1–O(l) 3.66"], "structure_Å": "Co1 0.00 0.00 0.05; C2 0.01 -0.14 1.81; O3 0.03 -0.22 2.95; Si(s) 0.00 -0.15 -2.25; Co(s) 1.93 -1.15 -1.28; Co(s) -0.01 2.11 -1.48; Co(s) -1.93 -1.14 -1.28; Si(s) -0.01 -2.21 -0.57; Si(s) -1.80 1.18 -0.45; Si(s) 1.79 1.19 -0.46; O(l) 2.95 -1.66 0.33; O(l) -2.96 -1.65 0.33; O(l) -2.87 2.24 0.43"}, "doubts": ["Some of these results are doubtful; see the notes after them."], "notes_on_the_results": {"doubts": ["Co(CO)*, with the layer, moves an atom of the slab by about 1.31 Å, so it doesn't simply lie on the face as that was cut.", "In rev-vdW-DF2 2 of 4 starts of Co(CO)* didn't stay as they were. The lowest of those moved an atom of the surface by 1.9 Å, 0.55 eV below the given state, which may be short-lived."]}, "run_times": ["a search for a fragment's layers with the learned potential PET-MAD (126 atoms): 4,763 s on 16 vCPUs (AMD EPYC).", "anneals by molecular dynamics, and relaxations with a learned potential, and not DFT (117 atoms): 65 s on one shared H100.", "relaxations with a learned potential, and not DFT, 2 runs (117 to 120 atoms): 2 s each on one shared H100.", "rev-vdW-DF2 relaxation of a slab in our DFT code, 9 runs (117 to 120 atoms): 71 to 194 s each on 16 vCPUs (AMD EPYC).", "rev-vdW-DF2 single point on a slab in our DFT code, with a search for lower electronic states, 6 runs (117 to 120 atoms): 37 to 509 s each on 16 vCPUs (AMD EPYC, Intel Xeon).", "a search for a fragment's poses with the learned potential PET-MAD (111 atoms): 803 s on 16 vCPUs (AMD EPYC).", "a search for a fragment's poses among spectators with the learned potential PET-MAD (120 atoms): 732 s on 16 vCPUs (AMD EPYC).", "r²SCAN+rVV10 single point on a slab in our DFT code, with a search for lower electronic states, 3 runs (117 to 120 atoms): 250 to 261 s each on 16 vCPUs (AMD EPYC, Intel Xeon).", "optB88-vdW single point on a slab in our DFT code, with a search for lower electronic states, 3 runs (117 to 120 atoms): 158 to 201 s each on 16 vCPUs (Intel Xeon).", "RPBE single point on a slab in our DFT code, with a search for lower electronic states, 3 runs (117 to 120 atoms): 40 to 49 s each on 16 vCPUs (AMD EPYC).", "rev-vdW-DF2 force constants of an adsorbate by finite differences in our DFT code (120 atoms): 995 s on 16 vCPUs (Intel Xeon)."]}